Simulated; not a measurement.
{"formula": "YMg3Ni8", "space_group": "R3m", "property": "magnetic ground state among collinear orders", "method": {"name": "r²SCAN", "program": "dft", "known_error": "On metals of V to Ni other than oxides and halides in our tests, it told rightly whether a magnet has a net moment or is an antiferromagnet in 82 of 96, made strong magnets' net moments 14% too large on average, and gave moments to 13 of 22 that have no magnetic order. Its competing phases and elements may have used any of our builds. Put on one zero, their energies agreed within 0.13 meV per atom in nine of ten, but about one magnetic run in fifty ended in another state."}, "caution": "Some of these results are doubtful; see the notes after them.", "values": {"magnetic_order": "none", "kind_of_order_is_decided_in_this_method": false, "net_moment_μB_per_formula_unit": 0.0, "list_of_orders": [{"order": "parallel spins (0.2 μB on Ni)", "energy_meV_per_magnetic_atom": 0}, {"order": "no moments", "energy_meV_per_magnetic_atom": 3.1}]}, "structure": {"cell": {"a": 4.835, "c": 23.83}, "sites": [["Y", "3a", 0, 0, 0], ["Mg", "3a", 0, 0, 0.1281], ["Mg", "3a", 0, 0, 0.4974], ["Mg", "3a", 0, 0, 0.6175], ["Ni", "3a", 0, 0, 0.311], ["Ni", "3a", 0, 0, 0.8119], ["Ni", "9b", 0.1665, 0.8335, 0.397], ["Ni", "9b", 0.1681, 0.8319, 0.8936]], "relaxed_in": "r²SCAN", "starting_structure": "a calculated one from the Alexandria database"}, "ground_state": {"method": "r²SCAN", "program": "dft", "energy_above_hull_meV_per_atom": 15}, "notes_on_the_results": {"notes": ["By their coarse meshes of k-points, the list's energies can be several meV off.", "The magnetic order is undecided, since the lowest states are too close to rank with confidence. One of them has a net moment of 1.9 μB per formula unit, and the values are for another.", "This is the lowest state found from nine collinear starts. The list's distances and energies, per Ni, are from rougher runs with fewer k-points, on the structure relaxed from parallel spins. With the full k-points, and relaxed only where that promised a gain, this state lies 0.1 meV per Ni below parallel spins. Relaxing this order promised next to no gain, so its structure is the one to which the parallel start relaxed."]}}